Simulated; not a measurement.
{"formula": "La2RhAuZn", "space_group": "P2_1/m", "property": "electric field gradients and quadrupole couplings", "method": {"name": "r²SCAN", "program": "dft", "known_error": "These runs use's own PAW data, which differ from the ground state's."}, "notes": ["The gradients are for atoms at rest. Vzz is the tensor's principal value of largest size. A coupling is the size of eQVzz/h, for the isotope's tabulated quadrupole moment Q (Stone, IAEA, INDC(NDS)-0833, 2021). A site's number counts its element's sites in the structure's order.", "Spin–orbit coupling is left out, which can move the gradients at and beside Au. In our tests it moved some heavy elements' by next to nothing, and Bi's in Bi₂Se₃ by over half."], "caution": "Some of these results are doubtful; see the notes after them.", "structure": {"cell": {"a": 7.785, "b": 4.226, "c": 7.738, "beta": 109.22}, "sites": [["La", "2e", 0.0412, 0.25, 0.2203], ["La", "2e", 0.6397, 0.25, 0.3652], ["Rh", "2e", 0.1081, 0.25, 0.6267], ["Au", "2e", 0.6672, 0.25, 0.8271], ["Zn", "2e", 0.3368, 0.25, 0.9509]], "relaxed_in": "r²SCAN", "starting_structure": "a calculated one from the Alexandria database"}, "values": {"sites": {"La1": {"Vzz_1e21_V_per_m2": 7.43, "asymmetry": 0.92, "isotope": "139La", "quadrupole_coupling_size_MHz": 37.0, "highest_NQR_line_MHz": 7.2}, "La2": {"Vzz_1e21_V_per_m2": 5.33, "asymmetry": 0.43, "isotope": "139La", "quadrupole_coupling_size_MHz": 26.6, "highest_NQR_line_MHz": 5.59}, "Rh": {"Vzz_1e21_V_per_m2": -16.5, "asymmetry": 0.4}, "Au": {"Vzz_1e21_V_per_m2": -17.2, "asymmetry": 0.96, "Vzz_axis": "along c", "isotope": "197Au", "quadrupole_coupling_size_MHz": 227, "highest_NQR_line_MHz": 130}, "Zn": {"Vzz_1e21_V_per_m2": -5.42, "asymmetry": 0.2, "isotope": "67Zn", "quadrupole_coupling_size_MHz": 16.0, "highest_NQR_line_MHz": 4.76}}}, "ground_state": {"method": "r²SCAN", "program": "dft", "energy_above_hull_meV_per_atom": 46, "magnetic_order": "none"}, "notes_on_the_results": {"notes": ["By Löwdin's projections in the DFT code, Au's d orbitals hold 9.65 electrons, and dxy + dx²−y² − (dxz + dyz)/2 − dz² is −0.02, with z along the axis of Vzz. These counts move charge from anions to cations, so they compare only between sites with like neighbours, and to about 0.03 electron. A positive imbalance makes Vzz more positive, but uneven p orbitals, which aren't counted, often outweigh it.", "The gradient at Au is less sure than the known error says. Those of linear gold(I) were 11 to 38% too small, and those of square-planar gold(III) up to 1.9 mm/s off, most of all where the measured one is near zero.", "At La1, La2, Rh and Zn, a coarser mesh of k-points may change the gradient by up to a quarter, or by 0.04 × 10²¹ V/m² where it is small.", "Where the asymmetry is near 1, Vzz's sign and axis say little."]}, "run_times": {"this_property": ["r²SCAN single point with electric field gradients (10 atoms, 1,620 k-points): 62 s on 16 vCPUs (Intel Xeon).", "r²SCAN single point with electric field gradients on a coarser k-mesh as a check (10 atoms, 784 k-points): 2.0 min on 4 vCPUs (Intel Xeon).", "r²SCAN single point (10 atoms, 384 k-points): 23 s on 16 vCPUs (AMD EPYC).", "Together these used 31 vCPU-minutes."]}}